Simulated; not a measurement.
{"formula": "C14H14Cl4O", "space_group": "P-1", "property": "relaxed structure and formation energy", "method": {"name": "r²SCAN+rVV10", "program": "dft", "known_error": "On molecular and organic crystals with hydrogen in our tests, none with a Hubbard U, it put 14 formation energies 0.1 eV per atom below their measured enthalpies, and made volumes 5% too small, on average. Its competing phases and elements may have used any of our builds. Put on one zero, their energies agreed within 0.13 meV per atom in nine of ten, but about one magnetic run in fifty ended in another state."}, "notes": ["The hull is built from a list of measured and predicted phases of these elements, in the same method. Most of those were relaxed by a learned potential and then loosely by DFT, which in a few left the potential's cell as it was.", "The formation energy leaves out zero-point energy, which matters with so much hydrogen.", "The cohesive energy is relative to free atoms, and not to free molecules.", "An organic compound can lie far above the hull and still keep, since its bonds change only over high barriers.", "The groups are judged by their atoms' distances, and leave out bonds to metals.", "A label such as C1 counts that element's sites, in the structure's order.", "The formation energy is relative to graphite, H₂ molecules, O₂ molecules and Cl₂ molecules.", "Our list of phases has no other structure of this formula, so none was compared.", "In a crystal of molecules, the gap in r²SCAN+rVV10 was typically 35 to 45% narrower than by G₀W₀ in our tests."], "values": {"formation_energy_eV_per_atom": -0.179, "energy_above_hull_meV_per_atom": 161, "cohesive_energy_eV_per_atom": 4.69, "band_gap_eV": 3.71, "gap_is_direct": false, "least_direct_gap_eV": 3.76, "density_g_per_cm3": 1.75, "volume_Å3_per_atom": 9.78, "magnetic_order": "none", "covalent_groups_of_non_metals_per_formula_unit": {"C14H14Cl4O": 1}, "dimensions_of_bonding": 0, "is_polar": false, "nearest_neighbours_Å": {"C–H": 1.09, "C–O": 1.22, "C–C": 1.51, "C–Cl": 1.78}, "neighbours": {"C1": "1 O at 1.22 Å and 2 C at 1.51 and 1.52 Å", "C2": "1 H at 1.09 Å, 2 C at 1.54 and 1.57 Å (C–C–C 107°) and 1 Cl at 1.79 Å", "C3, C5, C7, C11 and C14": "1 H at 1.09 Å and 3 C at 1.51 to 1.59 Å", "C4": "3 C (1 at 1.56, 1 at 1.57 and 1 at 1.59 Å) and 1 Cl at 1.78 Å", "C6 and C8": "3 C at 1.52 to 1.56 Å and 1 Cl at 1.80 to 1.81 Å", "C9, C10, C12 and C13": "2 H at 1.09 Å (107 to 108° apart) and 2 C at 1.52 to 1.54 Å (C–C–C 108 to 111°)", "H1, H2, H3, H4, H5, H6, H7, H8, H9, H10, H11, H12, H13 and H14": "1 C at 1.09 Å", "O": "1 C at 1.22 Å", "Cl1, Cl2, Cl3 and Cl4": "1 C at 1.78 to 1.81 Å"}, "lowest_mixture_of_other_formulas": [{"formula": "C", "share_of_atoms": 0.364}, {"formula": "CH4", "space_group": "I-43m", "share_of_atoms": 0.303, "formation_energy_eV_per_atom": -0.258, "structure_is_from": "the Materials Project"}, {"formula": "HCl", "space_group": "Cmc2_1", "share_of_atoms": 0.182, "formation_energy_eV_per_atom": -0.632, "structure_is_from": "the Materials Project"}, {"formula": "(H3O)Cl", "space_group": "R3m", "share_of_atoms": 0.151, "formation_energy_eV_per_atom": -0.969, "structure_is_from": "the Materials Project"}], "energy_above_that_mixture_meV_per_atom": 161}, "structure": {"cell": {"a": 6.428, "b": 8.648, "c": 11.657, "alpha": 89.19, "beta": 85.07, "gamma": 89.35}, "sites": [["C", "2i", 0.0166, 0.4829, 0.1987], ["C", "2i", 0.0463, 0.1779, 0.2287], ["C", "2i", 0.0588, 0.4477, 0.3223], ["C", "2i", 0.0768, 0.2658, 0.3424], ["C", "2i", 0.2152, 0.4698, 0.1203], ["C", "2i", 0.2589, 0.1786, 0.1569], ["C", "2i", 0.282, 0.5098, 0.3344], ["C", "2i", 0.3092, 0.2375, 0.3676], ["C", "2i", 0.3251, 0.6254, 0.134], ["C", "2i", 0.3314, 0.6563, 0.2635], ["C", "2i", 0.3556, 0.3398, 0.1636], ["C", "2i", 0.3947, 0.0778, 0.3361], ["C", "2i", 0.407, 0.0605, 0.2047], ["C", "2i", 0.408, 0.3684, 0.2921], ["H", "2i", 0.0636, 0.5021, 0.6188], ["H", "2i", 0.0733, 0.7641, 0.8174], ["H", "2i", 0.1823, 0.4521, 0.0312], ["H", "2i", 0.2179, 0.7458, 0.292], ["H", "2i", 0.2428, 0.718, 0.0911], ["H", "2i", 0.3033, 0.5308, 0.4245], ["H", "2i", 0.294, -0.0094, 0.3798], ["H", "2i", 0.3668, 0.9441, 0.1811], ["H", "2i", 0.4242, 0.6225, 0.702], ["H", "2i", 0.4357, 0.9171, 0.8347], ["H", "2i", 0.4853, 0.6975, 0.2808], ["H", "2i", 0.4833, 0.6167, 0.0919], ["H", "2i", 0.4511, 0.936, 0.6327], ["H", "2i", 0.5018, 0.3389, 0.1083], ["O", "2i", 0.1516, 0.4742, 0.831], ["Cl", "2i", 0.0495, 0.0155, 0.751], ["Cl", "2i", 0.1122, 0.7926, 0.5456], ["Cl", "2i", 0.2203, 0.1346, 0.0096], ["Cl", "2i", 0.3447, 0.2669, 0.5178]], "relaxed_in": "r²SCAN+rVV10", "before_relaxation": {"source": "a measured one from the Crystallography Open Database", "space_group": "P-1", "cell": {"a": 6.535, "b": 8.802, "c": 11.753, "alpha": 89.29, "beta": 85.35, "gamma": 89.28}, "sites": [["C", "2i", 0.017, 0.4781, 0.1992], ["C", "2i", 0.0468, 0.1777, 0.2296], ["C", "2i", 0.058, 0.4433, 0.3219], ["C", "2i", 0.0769, 0.2649, 0.342], ["C", "2i", 0.2137, 0.4656, 0.1223], ["C", "2i", 0.2557, 0.1788, 0.1591], ["C", "2i", 0.2768, 0.5052, 0.3352], ["C", "2i", 0.3049, 0.2374, 0.3676], ["C", "2i", 0.3225, 0.6181, 0.1365], ["C", "2i", 0.3245, 0.6491, 0.265], ["C", "2i", 0.3509, 0.3371, 0.1656], ["C", "2i", 0.3906, 0.08, 0.3364], ["C", "2i", 0.4015, 0.062, 0.2063], ["C", "2i", 0.4016, 0.3662, 0.2931], ["H", "2i", 0.0475, 0.5091, 0.6228], ["H", "2i", 0.0534, 0.763, 0.8139], ["H", "2i", 0.1847, 0.4496, 0.0411], ["H", "2i", 0.2212, 0.7288, 0.2873], ["H", "2i", 0.2485, 0.7011, 0.099], ["H", "2i", 0.2958, 0.5231, 0.4175], ["H", "2i", 0.301, 0.001, 0.3737], ["H", "2i", 0.3607, 0.9581, 0.1869], ["H", "2i", 0.448, 0.6232, 0.6991], ["H", "2i", 0.4566, 0.921, 0.8272], ["H", "2i", 0.4611, 0.6869, 0.2811], ["H", "2i", 0.4647, 0.6128, 0.1007], ["H", "2i", 0.4706, 0.9327, 0.6366], ["H", "2i", 0.4833, 0.3369, 0.1166], ["O", "2i", 0.1484, 0.4813, 0.8308], ["Cl", "2i", 0.0472, 0.0112, 0.7503], ["Cl", "2i", 0.1084, 0.792, 0.5472], ["Cl", "2i", 0.2182, 0.1358, 0.0131], ["Cl", "2i", 0.3404, 0.2661, 0.5159]]}}, "measured": ["Measured at 173 K: a = 6.535 Å, b = 8.802 Å, c = 11.753 Å, α = 89.29°, β = 85.35° and γ = 89.28° (Olbrich et al., Organic & biomolecular chemistry, 2014; COD 7153653). The relaxed volume is 4.2% smaller. In the measured cell, the relaxed fractional coordinates put every atom but H within 0.08 Å of its measured place, and every H within 0.19 Å. A measured place of H is often rough, above all where it was found with X-rays, which hardly see H and put it too near the atom that it is bonded to."], "notes_on_the_results": {"notes": ["DFT reaches this structure both by itself and after a learned potential has taken the relaxation's first steps. No distortion of lower symmetry was looked for, except any that an order of spins or orbitals brings, so the crystal may be unstable against one.", "The strongest bonds, judged by their lengths, form separate C₁₄H₁₄OCl₄ groups, and the shortest contact between those is H–H at 2.30 Å. Between atoms other than H it is C–O at 3.36 Å.", "No moments survive from a start with parallel spins.", "The band gap is indirect, from Γ to the zone-boundary point k = (0.5, 0.5, 0). The least direct gap lies at the zone-boundary point k = (0.5, 0.5, 0). Here k is in the reciprocal axes of the conventional cell."]}, "run_times": {"relaxation_and_ground_state": ["The learned potential PET-MAD, first guess at the structure, which DFT may not use (66 atoms): 45 s on 4 vCPUs (AMD EPYC).", "r²SCAN+rVV10 single point, 2 runs (66 atoms, spin-polarised): 13 s (12 k-points) and 13 s (18 k-points) on 16 vCPUs (AMD EPYC).", "r²SCAN+rVV10 relaxation, 3 runs (66 atoms): from 17 s (12 k-points, 9 steps) to 44 s (12 k-points, 12 steps) on 16 vCPUs, summing to 85 s.", "r²SCAN+rVV10 single point with band energies, 2 runs (66 atoms, 18 k-points): 15 s (bands at 30 k-points) and 42 s (bands at 95 k-points) on 16 vCPUs.", "Together these used 48 vCPU-minutes."]}}